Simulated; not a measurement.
{"material": "amorphous Sr₀.₇Sc₀.₃O₁.₁₅ on GaN", "family": "amorphous insulators on GaN and silicon carbide", "design": {"channel": "GaN", "host": "Sr", "guest": "Sc", "share": 0.3, "nitrogen": 0}, "what": "one cell of amorphous Sr₀.₇Sc₀.₃O₁.₁₅", "formula": "Sc14Sr33O54", "method": "Quenched from the melt with the learned potential PET-MAD, which also gave the vibrations, and relaxed with its cell in r²SCAN (our DFT code). The gap with vibrations is from one snapshot, so its difference from the gap at rest is noisy. A gap is at Γ. It passes over one filled level for every 20 anions, and up to as many empty ones that are spread over fewer than ten atoms. Our DFT code is version 0.2.0, and VASP is version 6.6.1, in our patched build r10. PET-MAD gives forces in two ways, as the gradient of its energy and by a quicker direct prediction, which needn't agree with it. This cell was quenched with the gradient, and the glasses in the method's own check against measurements with the direct forces. The optical permittivity is from r²SCAN in VASP.", "check_against_measurements": {"summary": "Barriers for holes were compared with 18 photoemission values from three groups, mostly of simple oxides on GaN. A change of insulator within one group's values was 0.63 eV off, against 1.03 eV for predicting no change, but among the metal oxides alone it was hardly better than predicting no change. Barriers for electrons failed the same check (1.6 eV off, no better than no change), and oxynitrides, the interface's own dipole and the other properties are unchecked.", "properties": {"barrier for holes": {"bar": "missed, with an error in a change of 0.63 eV, where 0.5 was allowed and predicting no change gives 1.03", "least_change_taken_as_resolved": "0.65 eV"}}, "failed": {"barrier for electrons": "an error in a change of 1.63 eV, against a bar of 0.50 and 1.60 for predicting no change"}}, "known_limit": "Against 12 measured cases on GaN and SiC, ten of this method's conduction edges were within about 0.8 eV, as often high as low. MgO's was about 3 eV too low, and that of an oxide of Al and Ti 1.5 eV too high. So a change in the barrier for electrons between insulators was no better than predicting none.", "caveats": ["By our own rule, a cell is partly crystallised if its cations' strongest Bragg peak is over half a perfect crystal's. Glassy ones have 0.15 to 0.4 of it, and some lie between.", "The hybrid's gaps of these glasses can miss those of real films by about 2 eV either way. Silica's is 9.9 eV against a measured 8.9 (Afanas'ev and Stesmans, 2000), and MgO's barriers on GaN are 2.3 eV for holes and 0.1 for electrons, against a measured 1.2 and 2.8 (Supardan and colleagues, 2019)."], "quench_ps": 13.8, "partly_crystallised": false, "density_g_cm3": 4.145, "optical_permittivity_zz": 3.409, "gap_ev": {"r2scan": 3.125, "hse06": 4.063, "dielectric_dependent_pbe0": 5.156, "dielectric_dependent_pbe0_with_vibrations": 4.863}, "cations": {"Sc": {"anions_around": 5.143, "median_bond_angstrom": 2.074}, "Sr": {"anions_around": 5.394, "median_bond_angstrom": 2.519}}, "largest_force_left_ev_angstrom": 0.031, "structure_from_learned_potential": {"lattice_angstrom": [[12.078, 0.0, 0.0], [0.0, 12.078, 0.0], [0.0, 0.0, 12.078]], "sites_fractional": [["O", 0.9589, 0.0547, 0.841], ["Sc", 0.4403, 0.9249, 0.4689], ["Sr", 0.9674, 0.452, 0.1477], ["Sr", 0.2559, 0.2496, 0.5444], ["Sc", 0.7465, 0.0583, 0.4267], ["O", 0.6654, 0.7483, 0.1906], ["O", 0.1287, 0.5818, 0.8346], ["Sc", 0.4551, 0.5005, 0.9428], ["O", 0.3666, 0.3318, 0.3141], ["O", 0.2532, 0.6201, 0.3294], ["Sr", 0.9792, 0.1976, 0.9878], ["O", 0.566, 0.5294, 0.0849], ["O", 0.1318, 0.9179, 0.968], ["O", 0.7824, 0.22, 0.9858], ["Sr", 0.2997, 0.576, 0.7013], ["Sr", 0.3631, 0.4794, 0.4419], ["O", 0.471, 0.5864, 0.5794], ["O", 0.0808, 0.3634, 0.9869], ["Sr", 0.7959, 0.7863, 0.3682], ["O", 0.4456, 0.8993, 0.6277], ["O", 0.4906, 0.9283, 0.0566], ["Sr", 0.4739, 0.1738, 0.3357], ["O", 0.5642, 0.2692, 0.1819], ["Sr", 0.0169, 0.739, 0.1668], ["O", 0.8777, 0.9494, 0.4755], ["O", 0.7384, 0.5861, 0.3594], ["Sr", 0.479, 0.7279, 0.1088], ["O", 0.2081, 0.4481, 0.5713], ["O", 0.6443, 0.2012, 0.4573], ["O", 0.5179, 0.5086, 0.3097], ["Sr", 0.5514, 0.7298, 0.7068], ["Sr", 0.0668, 0.3924, 0.7023], ["Sr", 0.5117, 0.1632, 0.0085], ["O", 0.9745, 0.5657, 0.6346], ["Sr", 0.672, 0.3877, 0.3661], ["O", 0.6761, 0.8733, 0.8264], ["O", 0.9443, 0.7898, 0.8041], ["Sr", 0.0046, 0.1009, 0.6263], ["O", 0.5966, 0.9752, 0.4295], ["Sr", 0.695, 0.401, 0.9904], ["Sr", 0.9644, 0.0091, 0.2425], ["O", 0.9086, 0.8874, 0.0649], ["O", 0.5503, 0.1186, 0.8119], ["O", 0.8482, 0.6207, 0.1024], ["Sr", 0.2178, 0.7418, 0.938], ["Sc", 0.2289, 0.0325, 0.3733], ["O", 0.1216, 0.583, 0.0879], ["Sr", 0.8045, 0.5716, 0.5482], ["Sr", 0.5385, 0.1213, 0.6121], ["Sc", 0.2759, 0.7844, 0.3166], ["O", 0.366, 0.0756, 0.4699], ["Sr", 0.5598, 0.6703, 0.4196], ["Sr", 0.2065, 0.2813, 0.2024], ["O", 0.1594, 0.7174, 0.618], ["Sc", 0.2644, 0.5885, 0.1596], ["O", 0.8402, 0.2114, 0.3871], ["O", 0.4414, 0.8168, 0.3268], ["Sr", 0.5939, 0.9279, 0.2269], ["Sr", 0.771, 0.2105, 0.1877], ["O", 0.2713, 0.8724, 0.464], ["O", 0.1076, 0.1342, 0.4219], ["O", 0.5501, 0.5714, 0.8306], ["O", 0.7191, 0.3999, 0.5759], ["Sr", 0.3639, 0.2581, 0.8113], ["Sc", 0.7931, 0.2566, 0.5486], ["O", 0.5167, 0.3453, 0.9265], ["O", 0.7798, 0.1132, 0.6329], ["Sc", 0.042, 0.6738, 0.729], ["O", 0.3136, 0.4299, 0.1093], ["Sr", 0.0873, 0.5553, 0.4486], ["Sc", 0.2694, 0.848, 0.6418], ["Sr", 0.5554, 0.4291, 0.6844], ["Sc", 0.4662, 0.4067, 0.1914], ["Sc", 0.9791, 0.9102, 0.9174], ["Sc", 0.7141, 0.5786, 0.1928], ["O", 0.1424, 0.9077, 0.2897], ["O", 0.3324, 0.0992, 0.941], ["O", 0.1473, 0.9539, 0.654], ["Sr", 0.7585, 0.7725, 0.9968], ["Sc", 0.9985, 0.2583, 0.3823], ["O", 0.9614, 0.2896, 0.5532], ["O", 0.1631, 0.216, 0.7162], ["Sr", 0.7442, 0.0921, 0.8347], ["O", 0.276, 0.7643, 0.1514], ["O", 0.4315, 0.2903, 0.6233], ["O", 0.3468, 0.6155, 0.0082], ["O", 0.9895, 0.1976, 0.1922], ["Sc", 0.1923, 0.4767, 0.9591], ["Sr", 0.182, 0.0521, 0.8231], ["O", 0.2986, 0.0993, 0.243], ["O", 0.7697, 0.414, 0.1855], ["O", 0.7632, 0.0195, 0.267], ["Sr", 0.7991, 0.8777, 0.6678], ["O", 0.0652, 0.394, 0.3203], ["O", 0.9784, 0.7147, 0.3627], ["Sr", 0.0595, 0.8513, 0.4821], ["Sr", 0.478, 0.9403, 0.8521], ["Sr", 0.2881, 0.9726, 0.0937], ["O", 0.7049, 0.7402, 0.563], ["O", 0.3149, 0.4441, 0.8523], ["O", 0.3315, 0.7887, 0.7858]]}, "structure_after_r2scan": {"lattice_angstrom": [[11.963, 0.083, 0.005], [0.083, 12.63, 0.117], [0.005, 0.117, 11.626]], "sites_fractional": [["O", 0.9654, 0.0557, 0.8512], ["Sc", 0.4462, 0.9282, 0.471], ["Sr", 0.9634, 0.4608, 0.1372], ["Sr", 0.2464, 0.2529, 0.5388], ["Sc", 0.7446, 0.0615, 0.4162], ["O", 0.6699, 0.7343, 0.1938], ["O", 0.1229, 0.5971, 0.8373], ["Sc", 0.4568, 0.5019, 0.9458], ["O", 0.3667, 0.3265, 0.3194], ["O", 0.2675, 0.6227, 0.3407], ["Sr", 0.003, 0.2121, 0.9775], ["O", 0.561, 0.5207, 0.0904], ["O", 0.1378, 0.9106, 0.9663], ["O", 0.8098, 0.2541, 0.9661], ["Sr", 0.2858, 0.5848, 0.6888], ["Sr", 0.3639, 0.4708, 0.4461], ["O", 0.4724, 0.5732, 0.5844], ["O", 0.0925, 0.3763, 0.9818], ["Sr", 0.8041, 0.7615, 0.3656], ["O", 0.4505, 0.9055, 0.6354], ["O", 0.4797, 0.922, 0.0584], ["Sr", 0.4773, 0.1696, 0.3345], ["O", 0.5634, 0.2695, 0.1781], ["Sr", 0.0575, 0.767, 0.1668], ["O", 0.8715, 0.9448, 0.4527], ["O", 0.7449, 0.5748, 0.3704], ["Sr", 0.4812, 0.7312, 0.1063], ["O", 0.1985, 0.4476, 0.5704], ["O", 0.6427, 0.2007, 0.4651], ["O", 0.5235, 0.498, 0.3161], ["Sr", 0.5448, 0.7124, 0.716], ["Sr", 0.0496, 0.3943, 0.6956], ["Sr", 0.4998, 0.1744, 0.0028], ["O", 0.9653, 0.5709, 0.6302], ["Sr", 0.6756, 0.3846, 0.3772], ["O", 0.6655, 0.8366, 0.8266], ["O", 0.9359, 0.797, 0.801], ["Sr", 0.0072, 0.1022, 0.6238], ["O", 0.5952, 0.9854, 0.4229], ["Sr", 0.703, 0.4237, 0.9729], ["Sr", 0.9555, 0.0131, 0.2419], ["O", 0.912, 0.8768, 0.0669], ["O", 0.5677, 0.1012, 0.8258], ["O", 0.8127, 0.5819, 0.0604], ["Sr", 0.2254, 0.7429, 0.933], ["Sc", 0.23, 0.0342, 0.379], ["O", 0.1234, 0.5894, 0.0966], ["Sr", 0.7786, 0.5615, 0.5781], ["Sr", 0.528, 0.1246, 0.6209], ["Sc", 0.2859, 0.7824, 0.3247], ["O", 0.3666, 0.0733, 0.4776], ["Sr", 0.5578, 0.6609, 0.4178], ["Sr", 0.2123, 0.2809, 0.191], ["O", 0.1515, 0.7308, 0.6233], ["Sc", 0.2709, 0.5898, 0.166], ["O", 0.8399, 0.2037, 0.3822], ["O", 0.4495, 0.8151, 0.3293], ["Sr", 0.605, 0.9197, 0.22], ["Sr", 0.7721, 0.2234, 0.1733], ["O", 0.2775, 0.8739, 0.4677], ["O", 0.1074, 0.1349, 0.4247], ["O", 0.5745, 0.5569, 0.8388], ["O", 0.7188, 0.3824, 0.5993], ["Sr", 0.3225, 0.2823, 0.8239], ["Sc", 0.7922, 0.2475, 0.5506], ["O", 0.5089, 0.3491, 0.9177], ["O", 0.791, 0.1057, 0.6324], ["Sc", 0.0298, 0.6789, 0.7271], ["O", 0.3166, 0.4383, 0.1095], ["Sr", 0.0768, 0.551, 0.4363], ["Sc", 0.2722, 0.8512, 0.6448], ["Sr", 0.5429, 0.4132, 0.6999], ["Sc", 0.469, 0.402, 0.1934], ["Sc", 0.9815, 0.9105, 0.916], ["Sc", 0.7029, 0.5642, 0.1914], ["O", 0.1479, 0.9138, 0.2874], ["O", 0.3056, 0.1324, 0.9651], ["O", 0.1548, 0.9594, 0.6578], ["Sr", 0.7735, 0.7526, 0.9825], ["Sc", 0.9978, 0.2543, 0.3704], ["O", 0.9598, 0.2862, 0.5494], ["O", 0.1469, 0.2206, 0.726], ["Sr", 0.7629, 0.1157, 0.8389], ["O", 0.2745, 0.7619, 0.1551], ["O", 0.4152, 0.281, 0.6381], ["O", 0.3519, 0.6192, 0.0109], ["O", 0.9962, 0.1959, 0.1885], ["Sc", 0.1921, 0.4945, 0.9601], ["Sr", 0.1842, 0.0553, 0.8278], ["O", 0.3011, 0.1011, 0.247], ["O", 0.7694, 0.4115, 0.1959], ["O", 0.7522, 0.0405, 0.2461], ["Sr", 0.7762, 0.8798, 0.6599], ["O", 0.0653, 0.389, 0.3133], ["O", 0.9965, 0.7197, 0.3541], ["Sr", 0.0584, 0.8537, 0.4808], ["Sr", 0.4962, 0.9302, 0.8505], ["Sr", 0.2861, 0.9755, 0.1008], ["O", 0.6979, 0.737, 0.5579], ["O", 0.3153, 0.4654, 0.8463], ["O", 0.345, 0.7718, 0.779]]}, "run_times": ["r²SCAN and HSE06 on the channel's crystal in our DFT code (4 atoms): 11 s on 16 vCPUs (Intel Xeon).", "melt and quench of the insulator on the channel with PET-MAD, 10 runs (291 atoms): 1,248 to 2,898 s each on 16 vCPUs (AMD EPYC, Intel Xeon).", "r²SCAN relaxation of the stack in our DFT code, 10 runs (381 atoms): 662 to 1,728 s each on 16 vCPUs (Intel Xeon).", "melt, quench and vibrations of the glass with PET-MAD, on its energy's gradient, 6 runs (101 atoms): 3,146 to 3,506 s each on 4 vCPUs (AMD EPYC).", "r²SCAN relaxation of the glass in our DFT code, 6 runs (101 atoms): 205 to 567 s each on 16 vCPUs (AMD EPYC, Intel Xeon).", "levels of the glass in our DFT code, once with HSE06 and twice with dielectric-dependent PBE0, 6 runs (101 atoms): 300 to 724 s each on 16 vCPUs (AMD EPYC, Intel Xeon)."]}